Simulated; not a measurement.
{"formula": "Gd5Si3", "space_group": "P6_3/mcm", "property": "relaxed structure and ground state", "method": {"name": "PBE0", "program": "dft", "in_general": "The crystal is relaxed with density functional theory in a plane-wave PAW code, using PBE0, a hybrid functional with a quarter of exact exchange, with spin. DFT starts from a learned potential's guess (PET-MAD or PET-OMat) where that lies near the starting structure, and from the starting structure too where the guess goes far. A few collinear magnetic orders are tried wherever a moment survives, and the relaxation keeps the starting symmetry unless such an order lowers it. All this is at 0 K, for perfectly ordered crystals, without zero-point energy, spin–orbit coupling, a Hubbard U or long-range dispersion forces. Here r²SCAN relaxes each crystal first and searches its magnetic orders. PBE0 then relaxes it again on a coarser k-mesh, and its energy is corrected to the usual mesh by the change that r²SCAN shows between the two. In HSE06, where we tested it, that leaves an error of about 2 meV per atom in an insulator, and up to 20 in a metal. Where both functionals give a crystal no moments and a gap of over 0.15 eV, and r²SCAN shows that the coarser mesh displaces its structure, that is corrected in the same way."}, "notes": ["PBE0 began from r²SCAN's result, and ran on a coarser k-mesh. Its energy is corrected to the usual mesh by the change that r²SCAN shows between the two, which in a metal leaves it uncertain by 5 to 20 meV per atom."], "values": {"volume_Å3_per_atom": 25.63, "density_g_per_cm3": 7.05, "formation_energy_eV_per_atom": -0.729, "band_gap_eV": 0.0, "magnetic_order": "ferromagnetic", "net_spin_moment_μB_per_formula_unit": 38.0, "largest_atomic_spin_moment_μB": 7.31}, "structure": {"cell": {"a": 8.61, "c": 6.388}, "sites": [["Gd", "4d", "1/3", "2/3", 0], ["Gd", "6g", 0.2603, 0, 0.25], ["Si", "6g", 0.6167, 0, 0.25]], "relaxed_in": "PBE0", "starting_structure": "a measured one from the Crystallography Open Database", "before_relaxation": {"space_group": "P6_3/mcm", "cell": {"a": 8.513, "c": 6.421}, "sites": [["Gd", "4d", "1/3", "2/3", 0], ["Gd", "6g", 0.2424, 0, 0.25], ["Si", "6g", 0.6044, 0, 0.25]]}}, "measured": ["Measured at an unlisted temperature: a = 8.513 Å and c = 6.421 Å (Journal of Solid State Chemistry 177, 415, 2004; COD 1533596). The relaxed volume is 1.8% larger. In the measured cell, the relaxed fractional coordinates put every atom within 0.16 Å of its measured place."], "notes_on_the_results": {"notes": ["Relaxed Gd₅Si₃: space group P6_3/mcm, 16 atoms in the primitive cell, 25.63 Å³ per atom, 7.05 g/cm³", "Neighbours: Gd1 has 6 Si at 3.12 Å and 8 Gd (2 at 3.19 and 6 at 3.60 Å). Gd2 has 5 Si (2 at 2.92, 1 at 3.07 and 2 at 3.36 Å) and 4 Gd at 3.60 Å. Si has 9 Gd at 2.92 to 3.36 Å. The shortest Si–Si distance is 3.77 Å.", "Formation energy: −0.729 eV per atom, from ferromagnetic hcp Gd (space group P6_3/mmc) and Si (space group Fd-3m).", "Magnetism: undecided, since PBE0 can't rank its best parallel and opposed orders. The results here are for the one that is ferromagnetic, with a net moment of 38.00 μB per formula unit (μ₀M = 2.160 T). The moments within atomic spheres, whose radii are about 0.4 of each atom's shortest bond and so grow with it, are Gd1 7.31, Gd2 7.23, Si −0.16 μB. r²SCAN searched the magnetic orders from ten collinear starts, and its best with opposed spins was then relaxed in PBE0 too. In PBE0 that lies 23 meV per Gd above parallel spins, give or take 32 on these k-meshes, which is too little to rank them. The order that can't be ranked against this one has a net moment. In r²SCAN itself, the best order with opposed spins lies 34 meV per Gd above parallel spins.", "r²SCAN had relaxed the crystal to 25.56 Å³ per atom.", "Band gap (PBE0): none, so it is a metal."]}, "run_times": {"this_calculation": ["r²SCAN single point, 5 runs (spin-polarised): from 12 s (16 atoms, 16 k-points) to 29 s (32 atoms, 2×2×2 k-mesh) on 4 vCPUs (AMD EPYC), summing to 1.8 min.", "r²SCAN single point, 12 runs (spin-polarised): from 16 s (16 atoms, 96 k-points, light settings) to 3.0 min (32 atoms, 144 k-points) on 16 vCPUs, summing to 9.4 min.", "r²SCAN relaxation, 2 runs (spin-polarised, 6 steps): 38 s (16 atoms, 150 k-points) and 77 s (32 atoms, 75 k-points) on 16 vCPUs.", "PBE0 single point, 2 runs (16 atoms, 16 k-points, spin-polarised): 2.7 to 4.0 min each on 16 vCPUs.", "PBE0 single point, 2 runs (32 atoms, 2×2×2 k-mesh, spin-polarised): 7.3 to 11 min each on 32 vCPUs (AMD EPYC).", "PBEsol+U single point, 4 runs (spin-polarised): from 9 s (16 atoms, 12 k-points) to 18 s (32 atoms, 3 k-points) on 4 vCPUs (AMD EPYC), summing to 53 s.", "PBEsol+U search for the lowest filling of the orbitals, 2 runs (spin-polarised, light settings): 15 s (16 atoms, 12 k-points) and 33 s (32 atoms, 3 k-points) on 4 vCPUs (AMD EPYC).", "PBE0 relaxation (16 atoms, 16 k-points, spin-polarised, 4 steps): 11 min on 16 vCPUs (Intel Xeon).", "PBE0 relaxation (32 atoms, 2×2×2 k-mesh, spin-polarised, 5 steps): 23 min on 32 vCPUs (AMD EPYC).", "Together these used 30 vCPU-hours."]}}